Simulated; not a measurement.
{"material": "amorphous SiO₂/largely crystalline HfO₂ with an oxide layer of 75% Al and 25% B", "family": "dipole layers between amorphous silica and largely crystalline hafnia", "design": {"dopant": "Al", "codopant": "B", "share": 25}, "added_cations_1e14_per_cm2": {"Al": 5.44, "B": 1.81}, "method": "Learned potentials made this structure. NEP89 quenched the two films, and PET-MAD relaxed them, and then, with every mass set to 25 u, melted the middle of the stack at 5000 K, held it at 3200 K for 4.5 ps, cooled it to 1400 K in 9 ps and then to 100 K, and relaxed it. r²SCAN at 500 eV (PAW, Γ point, dipole correction) then relaxed it for up to 12 steps, towards 0.12 eV/Å. Atoms tagged 0 stayed where the potentials put them, and those tagged 2 moved as one body. The undoped stacks' and crystalline oxides' values were calculated beforehand in the DFT code, with the same PAW files. A threshold shift is the vacuum step of a blank, which is the same stack with a layer of HfO₂, less this stack's.", "check_against_measurements": "This method missed its check: for six elements, differences between mean shifts were 0.32 V off, where 0.25 was allowed and predicting no change gives 0.44. That supports a large change's direction, and not its size. The other quantities are unchecked. Measured with Al alone, in other stacks: +40 mV for each 10¹⁴/cm² (Suarez-Segovia et al., IEEE Electron Device Letters), and +0.12 V for 0.56 nm of its oxide (Zheng et al., IEEE Transactions on Electron Devices, 2022). No measured shift was compared for B.", "limits": "There is no silicon channel, gate metal or fixed charge, and the layer was put at the interface by hand. The potentials have no explicit long-range electrostatics. PET-MAD's energies favour large dipoles more than r²SCAN's do, so it probably exaggerates differences between layers. The slab's free faces can set its gap. The melt's height is fixed by an assumed volume for each oxide, which the added thickness mostly repeats.", "note": "This is one small glass. Its step scatters from glass to glass by 0.6 to 1.2 V, depending on the layer, so only the mean of many is a prediction. A state's shares are as the DFT code divides it among the atoms, and another division would give other shares.", "zero_of_the_shifts": "The blank only adds HfO₂ to HfO₂, which should shift nothing, yet its vacuum step lies 0.26 ± 0.05 V from that of the stack with no layer, for an unknown cause. So the zero of these shifts is unsure by about that much, and those from the blank were mostly more negative than the measured ones.", "threshold_shift_of_all_cells_V": {"mean": 0.13, "standard_error": 0.077, "cells": 128, "mean_from_the_stack_with_no_layer": 0.394}, "r2SCAN": {"vacuum_step_hafnia_less_silica_eV": -2.493, "slab_gap_eV": 3.29, "highest_filled_state_shares": {"Si": 0.0, "O": 0.94, "Hf": 0.02, "B": 0.01, "Al": 0.02}, "lowest_empty_state_shares": {"Si": 0.0, "O": 0.39, "Hf": 0.61, "B": 0.0, "Al": 0.0}, "threshold_shift_V": 0.698, "largest_force_left_eV_per_angstrom": 0.066, "dopants": {"Al": {"effective_coordination_number": 4.11, "oxygen_bond_angstrom": 1.796, "share_of_its_oxygens_on_Si": 0.26, "share_of_its_oxygens_on_Hf": 0.53}, "B": {"effective_coordination_number": 3.0, "oxygen_bond_angstrom": 1.373, "share_of_its_oxygens_on_Si": 0.17, "share_of_its_oxygens_on_Hf": 0.5}}, "Si_O_Si_bridges": 45, "oxygens_on_one_Si": 6, "O_O_bonds": 0}, "structure_from_the_learned_potentials": {"cell_angstrom": [10.5, 10.5, 28.0], "elements": "Si O O Si O O Si O O O O O O O O O O O Si Si O Si O O O O Si Si O O Si O O Si Si O Si O Si Si O O O O Si Si O O O O O O O Si Si O O O Si Si Si O O Si O O O Si O O O Si O O O O Hf O O O O Hf O O O O Hf O O O O O O Hf O Hf O O Hf O O O O Hf Hf Hf Hf Hf O Hf Hf Hf Hf O Hf Hf Hf O Hf O O O O Hf O Hf O O O O O O O O O O Hf O O Hf O Hf O O B Al O Al Al Al O O O O O O O O O B O Al Al O", "tags": "00100110100011011001000010011011101100100111100001101101110010010111010111121121111211222212122221221222112121112122112211122111221212221122211211111111111111111111", "positions_angstrom": [[9.808, 4.388, 5.855], [6.827, 3.411, 7.649], [9.417, 6.883, 11.955], [0.954, 9.727, 6.303], [6.502, 7.398, 5.307], [5.144, 5.904, 9.107], [3.013, 4.523, 9.04], [2.878, 5.903, 8.211], [8.697, 7.628, 9.612], [0.759, 0.532, 5.317], [5.803, 4.938, 5.859], [9.678, 7.114, 7.311], [3.526, 4.897, 13.237], [4.264, 1.362, 11.257], [9.866, 4.404, 7.47], [3.354, 8.29, 9.369], [9.312, 1.678, 11.683], [4.779, 7.23, 7.144], [6.358, 0.833, 6.291], [8.532, 0.414, 11.052], [8.28, 4.0, 5.461], [10.03, 7.358, 5.747], [0.396, 3.266, 5.362], [7.738, 0.859, 7.189], [6.664, 4.068, 10.065], [0.888, 8.255, 5.621], [6.811, 3.658, 6.053], [10.006, 7.081, 10.468], [2.587, 9.838, 11.213], [4.859, 0.7, 7.007], [0.108, 4.336, 8.924], [3.174, 7.158, 11.695], [1.07, 9.967, 17.449], [3.263, 0.778, 7.441], [5.777, 4.337, 8.738], [3.118, 4.746, 10.651], [3.914, 7.117, 8.487], [10.159, 9.804, 7.325], [5.694, 1.454, 12.02], [6.037, 6.415, 6.502], [4.265, 3.652, 8.468], [9.072, 9.348, 15.068], [5.996, 3.054, 12.307], [1.623, 3.814, 8.678], [3.792, 5.631, 11.845], [0.844, 1.93, 6.168], [7.196, 6.24, 7.661], [6.655, 10.052, 5.31], [10.175, 5.834, 5.181], [1.545, 1.761, 11.099], [10.495, 5.77, 9.664], [2.39, 1.992, 6.73], [0.862, 7.996, 10.519], [2.845, 0.859, 10.657], [7.415, 8.677, 5.704], [9.074, 9.74, 12.037], [10.109, 3.337, 10.083], [3.06, 0.869, 9.044], [9.21, 0.554, 7.836], [8.287, 7.394, 8.079], [0.136, 2.572, 11.422], [6.299, 2.237, 5.446], [8.869, 8.301, 5.06], [2.438, 8.295, 10.778], [10.222, 1.77, 7.367], [7.879, 4.843, 12.39], [6.914, 0.723, 11.192], [6.503, 4.437, 11.636], [7.6, 8.695, 7.346], [8.958, 0.333, 9.447], [2.43, 9.941, 6.971], [8.596, 6.117, 13.127], [6.273, 0.456, 19.035], [2.733, 4.416, 15.659], [4.436, 5.501, 17.319], [6.207, 8.964, 22.929], [4.338, 1.179, 18.731], [4.24, 10.128, 17.335], [2.709, 8.967, 22.931], [2.708, 0.115, 19.38], [5.87, 7.987, 18.56], [6.087, 9.245, 16.825], [7.914, 5.545, 17.212], [4.454, 6.562, 20.927], [9.618, 5.379, 19.222], [10.03, 0.96, 14.31], [4.452, 2.564, 22.503], [9.705, 6.525, 22.888], [0.956, 9.286, 21.118], [2.706, 3.712, 22.94], [10.14, 3.628, 15.7], [6.203, 1.271, 22.874], [7.976, 2.252, 14.674], [2.706, 10.401, 21.397], [0.948, 1.316, 20.918], [6.208, 10.402, 21.401], [4.452, 1.311, 20.917], [2.614, 8.859, 15.478], [9.707, 10.406, 21.404], [9.707, 8.969, 22.936], [7.905, 8.536, 17.435], [4.457, 9.284, 21.112], [7.956, 1.315, 20.922], [4.457, 7.818, 22.508], [0.91, 1.002, 18.791], [8.175, 1.284, 18.715], [0.953, 2.564, 22.508], [9.446, 4.059, 17.551], [6.2, 3.712, 22.931], [0.859, 6.614, 18.682], [7.889, 6.901, 18.764], [6.155, 4.386, 17.16], [7.958, 7.818, 22.508], [6.223, 5.454, 19.216], [6.204, 5.152, 21.407], [2.704, 5.153, 21.413], [4.396, 6.731, 18.876], [9.794, 7.863, 18.844], [0.956, 7.82, 22.513], [9.704, 1.273, 22.878], [7.609, 3.008, 17.742], [0.328, 7.162, 16.634], [2.69, 7.785, 18.284], [9.706, 5.155, 21.414], [7.959, 6.564, 20.926], [9.818, 8.959, 16.939], [9.668, 0.038, 19.379], [9.07, 0.544, 17.055], [7.956, 4.038, 21.121], [7.96, 9.287, 21.115], [2.38, 2.197, 18.017], [2.706, 6.525, 22.884], [6.72, 0.441, 15.913], [2.702, 1.27, 22.869], [0.955, 4.039, 21.126], [6.209, 6.522, 22.878], [0.842, 5.585, 15.316], [9.978, 2.527, 18.719], [4.451, 4.035, 21.116], [7.954, 2.566, 22.508], [9.703, 3.715, 22.94], [2.906, 4.077, 17.624], [2.696, 5.339, 19.296], [0.952, 6.566, 20.93], [1.85, 8.278, 14.509], [6.242, 1.843, 14.82], [0.182, 3.358, 12.847], [2.674, 9.214, 17.142], [8.545, 0.613, 15.364], [4.297, 4.563, 14.732], [4.782, 3.064, 18.16], [5.894, 7.898, 15.468], [7.393, 6.946, 13.889], [1.009, 8.965, 13.697], [5.314, 3.206, 15.511], [9.678, 5.748, 14.254], [5.802, 5.556, 15.087], [0.955, 4.911, 17.472], [5.432, 5.649, 11.794], [6.37, 6.798, 14.784], [5.569, 0.925, 13.527], [10.025, 9.814, 13.541], [9.707, 2.706, 14.182], [1.909, 6.895, 14.406]]}, "structure_after_r2SCAN": {"cell_angstrom": [10.5, 10.5, 28.0], "elements": "Si O O Si O O Si O O O O O O O O O O O Si Si O Si O O O O Si Si O O Si O O Si Si O Si O Si Si O O O O Si Si O O O O O O O Si Si O O O Si Si Si O O Si O O O Si O O O Si O O O O Hf O O O O Hf O O O O Hf O O O O O O Hf O Hf O O Hf O O O O Hf Hf Hf Hf Hf O Hf Hf Hf Hf O Hf Hf Hf O Hf O O O O Hf O Hf O O O O O O O O O O Hf O O Hf O Hf O O B Al O Al Al Al O O O O O O O O O B O Al Al O", "tags": "00100110100011011001000010011011101100100111100001101101110010010111010111121121111211222212122221221222112121112122112211122111221212221122211211111111111111111111", "positions_angstrom": [[9.808, 4.388, 5.855], [6.827, 3.411, 7.649], [9.378, 6.78, 11.956], [0.954, 9.727, 6.303], [6.502, 7.398, 5.307], [5.168, 5.884, 9.096], [2.99, 4.501, 8.994], [2.878, 5.903, 8.211], [8.69, 7.593, 9.619], [0.759, 0.532, 5.317], [5.803, 4.938, 5.859], [9.678, 7.114, 7.311], [3.481, 4.732, 13.121], [4.236, 1.327, 11.166], [9.866, 4.404, 7.47], [3.339, 8.267, 9.384], [9.318, 1.658, 11.778], [4.779, 7.23, 7.144], [6.358, 0.833, 6.291], [8.524, 0.411, 11.009], [8.28, 4.0, 5.461], [10.03, 7.358, 5.747], [0.396, 3.266, 5.362], [7.738, 0.859, 7.189], [6.552, 3.879, 10.05], [0.888, 8.255, 5.621], [6.811, 3.658, 6.053], [9.982, 7.018, 10.469], [2.554, 9.792, 11.207], [4.859, 0.7, 7.007], [0.094, 4.289, 8.909], [3.174, 7.102, 11.681], [0.948, 9.37, 17.023], [3.263, 0.778, 7.441], [5.76, 4.312, 8.718], [3.052, 4.711, 10.598], [3.914, 7.117, 8.487], [10.159, 9.804, 7.325], [5.644, 1.336, 11.946], [6.037, 6.415, 6.502], [4.265, 3.652, 8.468], [9.034, 8.896, 14.725], [5.906, 2.92, 12.348], [1.605, 3.784, 8.641], [3.755, 5.556, 11.792], [0.844, 1.93, 6.168], [7.196, 6.24, 7.661], [6.655, 10.052, 5.31], [10.175, 5.834, 5.181], [1.528, 1.693, 11.066], [10.464, 5.693, 9.694], [2.39, 1.992, 6.73], [0.843, 7.925, 10.502], [2.818, 0.789, 10.621], [7.415, 8.677, 5.704], [9.055, 9.642, 11.841], [10.095, 3.254, 10.053], [3.018, 0.834, 9.026], [9.21, 0.554, 7.836], [8.287, 7.394, 8.079], [0.172, 2.54, 11.38], [6.299, 2.237, 5.446], [8.869, 8.301, 5.06], [2.413, 8.24, 10.786], [10.222, 1.77, 7.367], [7.86, 4.65, 12.189], [6.922, 0.731, 11.114], [6.41, 4.276, 11.598], [7.6, 8.695, 7.346], [8.997, 0.41, 9.446], [2.43, 9.941, 6.971], [8.477, 5.913, 13.003], [6.051, -0.161, 18.633], [2.598, 3.794, 15.288], [4.234, 4.944, 16.904], [5.997, 8.38, 22.521], [4.083, 0.628, 18.354], [4.036, 9.599, 16.954], [2.499, 8.382, 22.523], [2.464, -0.447, 18.985], [5.727, 7.407, 18.238], [5.928, 8.793, 16.615], [7.767, 5.04, 16.906], [4.243, 5.977, 20.519], [9.469, 4.82, 18.859], [10.077, 0.545, 14.096], [4.242, 1.979, 22.095], [9.495, 5.941, 22.48], [0.745, 8.702, 20.71], [2.495, 3.128, 22.532], [9.913, 3.111, 15.382], [5.993, 0.686, 22.466], [7.897, 1.694, 14.346], [2.496, 9.817, 20.989], [0.738, 0.731, 20.51], [5.997, 9.817, 20.993], [4.241, 0.726, 20.509], [2.567, 8.154, 15.104], [9.496, 9.821, 20.996], [9.497, 8.384, 22.528], [7.77, 8.095, 17.13], [4.246, 8.7, 20.704], [7.746, 0.73, 20.514], [4.247, 7.233, 22.099], [0.657, 0.427, 18.334], [7.968, 0.69, 18.276], [0.743, 1.979, 22.1], [9.272, 3.507, 17.226], [5.99, 3.128, 22.522], [0.71, 6.034, 18.28], [7.738, 6.404, 18.408], [6.02, 3.889, 16.903], [7.748, 7.233, 22.1], [6.009, 4.869, 18.839], [5.994, 4.568, 20.999], [2.494, 4.568, 21.005], [4.206, 6.161, 18.474], [9.634, 7.286, 18.48], [0.746, 7.235, 22.105], [9.493, 0.688, 22.47], [7.429, 2.453, 17.368], [0.254, 6.628, 16.305], [2.547, 7.235, 17.926], [9.495, 4.571, 21.006], [7.749, 5.979, 20.518], [9.705, 8.375, 16.59], [9.453, -0.573, 18.98], [9.146, 0.087, 16.728], [7.746, 3.453, 20.713], [7.749, 8.702, 20.707], [2.17, 1.607, 17.612], [2.496, 5.94, 22.476], [6.711, 0.008, 15.795], [2.491, 0.686, 22.461], [0.744, 3.454, 20.718], [5.998, 5.937, 22.47], [0.687, 4.942, 14.883], [9.743, 1.976, 18.418], [4.241, 3.45, 20.708], [7.744, 1.982, 22.1], [9.493, 3.13, 22.532], [2.726, 3.479, 17.234], [2.518, 4.772, 18.896], [0.741, 5.982, 20.522], [1.731, 7.718, 14.119], [6.19, 1.383, 14.682], [0.244, 3.263, 12.851], [2.528, 8.611, 16.736], [8.55, 0.147, 15.073], [4.238, 4.14, 14.523], [4.566, 2.512, 17.852], [5.654, 7.466, 15.258], [7.222, 6.7, 13.694], [1.017, 8.576, 13.335], [5.235, 2.756, 15.276], [9.415, 5.414, 14.186], [5.765, 5.122, 14.84], [0.788, 4.336, 17.082], [5.395, 5.531, 11.747], [6.215, 6.412, 14.569], [5.467, 0.591, 13.35], [10.05, 9.446, 13.282], [9.581, 2.227, 13.817], [1.574, 6.358, 13.952]]}, "run_times": ["melt and quench of 2 cells with the learned potential PET-MAD, 64 runs (164 atoms): 2,180 to 7,327 s each on 4 vCPUs (AMD EPYC, Intel Xeon).", "r²SCAN relaxation, 128 runs (164 atoms): 112 to 1,046 s each on 16 vCPUs (AMD EPYC, Intel Xeon).", "HSE06 single point, 4 runs (164 atoms): 366 to 703 s each on 16 vCPUs (AMD EPYC)."]}